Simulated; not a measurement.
{"step": "SiH3N(CH3)2* → N(CH3)2* + SiH3*", "face": "tetragonal MoSi₂(112)", "about": "Part of a network of reactions for the thermal atomic layer deposition of MoSi2 on itself. The slab was cut from the crystal at rev-vdW-DF2's lattice (a = 3.215, c = 7.867 Å), and is 8.3 Å thick, with its lowest 57% of atoms held and Si outermost. In rev-vdW-DF2 it had the lowest surface energy of 19 endings of 9 low-index faces that aren't polar, each in its smallest cell, at chemical potentials midway between those of the film's equilibria with its two neighbouring solids. In rev-vdW-DF2's tests of this slab with Cl, CO and an adatom, a finer k-mesh than the energies' moved an energy of adsorption by up to 0.02 eV (1.8%), a wider cell (where the site was the same) by 0.03 eV (2.3%), and more held layers by 0.09 eV (7.4%), where the percentages are of those energies' mean size. Its outer atoms shift off their symmetric places, in patterns that lie within 0.02 eV a cell of one another. The film is taken to be this form of the crystal, though it may grow in another, or be amorphous.", "method": "Plane-wave PAW DFT in our DFT code. rev-vdW-DF2 made the structures and vibrations, from starts that learned potentials proposed, and r²SCAN+rVV10, optB88-vdW and RPBE are single points on those structures. optB88-vdW is close kin to rev-vdW-DF2, so their agreement shows little, and RPBE has no dispersion, so it binds large fragments too weakly. A star marks what is adsorbed. Each fragment is alone in its cell on a clean face, where a film that grows is crowded and rough. Energies are electronic, with no zero-point energy unless they say so. The slab is Mo24Si60, with its lowest 48 atoms held, in a cell of 1.24 nm² by 25 Å, with a dipole correction. Its k-mesh is 2×2 shifted for structures and 3×3 for energies, which are extrapolated from a Gaussian smearing of 0.2 eV. Each energy had a search for lower electronic states. rev-vdW-DF2's also tested for a magnet, and the other methods have spin only where it found one. Wavenumbers are with the slab held still, so by the reduced mass the stretch of a bond to one of its atoms is too low, by up to about half where that atom is much the lighter. Reactants and products are each at their lowest found, and apart, from runs that aren't among those timed here. For a metal complex that any cycle doses, a whole silane, H2, O2, O3 and N2O, that is only among the forms in which it lands from the gas. Free molecules and solids were relaxed in rev-vdW-DF2 too, in cells and meshes of their own, and each method has one cutoff for them and the slab. Atoms count as bonded within 1.22 times the sum of their covalent radii plus 0.1 Å, and hollows of different stacking aren't told apart.", "search": "The learned potential PET-MAD began 18 scans and 40 guesses with the bonds half made, and refined the lowest, which it also tried at 24 other places. Another learned potential climbed from 32 copies of the lowest tops. DFT tried 3 of the lowest paths, and a lower one may exist. Moves between sites and conformers are taken to be faster than the step. One calculator jumped between all these structures, which is the likely cause of any warning on its trajectory's energy.", "known_errors": ["Against 15 barriers of small molecules on Ru, Rh, Ir and NiAl, derived from measurements (three are those of functionals that match molecular beams, one of them RPBE), the mean absolute error was 0.41 eV (46% of the mean size) in rev-vdW-DF2, 0.50 (55%) in r²SCAN+rVV10, 0.35 (39%) in optB88-vdW and 0.16 (18%) in RPBE. On average rev-vdW-DF2 put the 7 from the gas 0.56 eV (77%) too low, the 5 splittings on the surface 0.29 eV (31%) too low and the 3 recombinations 0.28 eV (22%) too high. In rev-vdW-DF2, 29 differences between them of over 0.2 eV (0.87 on average) were 58% off, and 86% had the right sign. So rev-vdW-DF2 missed our pass mark (0.2 eV and 25%, with differences under 50% off and 85% right in sign). RPBE met it. Trends between faces are barely tested. No measured case had a halogen, a precursor or a large ligand, or was on Mo or a silicide.", "A random 162 steps were searched again on PET-MAD alone, about three times as hard and from another seed. In rev-vdW-DF2 its top was over 0.1 eV lower (about 14% of a typical barrier) in 24, and that much higher in 11. Only 10 of the lower ones were converged saddles that lead to the products, and those were at most 0.5 eV lower.", "As a test of the program alone, VASP made r²SCAN+rVV10 single points on the same structures for 1099 steps of smaller fragments without spin. Its barriers differed from our DFT code's by a mean 0.004 eV (0.6% of their mean size), and by at most 0.03."], "outcome": "The top is a saddle that was converged on DFT's forces, with a negative curvature along its mode. DFT relaxations from its two sides gave the structures before and after it. Those could stop at 0.05 eV/Å, so either may be a shelf and no true minimum.", "top_above_the_reactants_eV": {"rev-vdW-DF2": 0.44, "r²SCAN+rVV10": 0.5, "optB88-vdW": 0.47, "RPBE": 0.41, "range": "0.09 eV, 20% of their mean size (0.06 eV without RPBE)"}, "top_above_the_free_molecule_eV": {"rev-vdW-DF2": -0.84, "r²SCAN+rVV10": -0.88, "optB88-vdW": -0.83, "RPBE": 0.19, "range": "1.07 eV, 156% of their mean size (0.05 eV without RPBE)", "signs": "differ, but only by RPBE's"}, "reaction_energy_eV": {"rev-vdW-DF2": -0.49, "r²SCAN+rVV10": -0.54, "optB88-vdW": -0.54, "RPBE": -0.9, "range": "0.41 eV, 66% of their mean size (0.05 eV without RPBE)", "signs": "agree"}, "rates": {"about": "By transition-state theory, at kT/h over the highest in free energy of the top and the two sides, with no tunnelling, diffusion or count of equivalent paths. Where two fragments meet, a constant is per site, and is to be multiplied by both coverages. The adsorbate's atoms vibrate harmonically on a rigid slab, with imaginary modes and those under 50 cm⁻¹ raised to that, which understates the entropy of what is loosely bound.", "°C": [200, 300, 400], "forward": {"rev-vdW-DF2_zero_point_change_to_the_top_eV": -0.06, "rev-vdW-DF2_prefactor_over_the_top_at_300_°C_per_s": "1.5e+12", "log10_rate_constant_per_s": {"rev-vdW-DF2": [8.1, 8.9, 9.4], "r²SCAN+rVV10": [7.5, 8.3, 8.9], "optB88-vdW": [7.8, 8.6, 9.1], "RPBE": [8.4, 9.1, 9.6], "range": [0.9, 0.8, 0.7], "range_without_RPBE": [0.6, 0.6, 0.5]}}, "backward": {"rev-vdW-DF2_zero_point_change_to_the_top_eV": 0.02, "rev-vdW-DF2_prefactor_over_the_top_at_300_°C_per_s": "3.1e+10", "log10_rate_constant_per_s": {"rev-vdW-DF2": [0.4, 2.1, 3.3], "r²SCAN+rVV10": [-0.7, 1.2, 2.5], "optB88-vdW": [-0.4, 1.5, 2.8], "RPBE": [-3.6, -1.2, 0.5], "range": [4.0, 3.3, 2.8], "range_without_RPBE": [1.1, 0.9, 0.8]}}, "from_the_gas": {"about": "Of an ideal gas that is trapped at every collision, and then either leaves or takes this step, on 15 sites a nm².", "collisions_per_site_and_s_at_10_Pa": [9300.0, 8500.0, 7800.0], "log10_chance_per_collision": {"rev-vdW-DF2": [0.0, 0.0, -0.1], "r²SCAN+rVV10": [0.0, 0.0, -0.1], "optB88-vdW": [0.0, 0.0, -0.1], "RPBE": [-8.1, -7.6, -7.2], "range": [8.1, 7.6, 7.1], "range_without_RPBE": [0.0, 0.0, 0.0]}}}, "in_rev-vdW-DF2": {"apart": {"SiH3N(CH3)2*": "N to 1 Si", "N(CH3)2*": "N to 1 Si", "SiH3*": "Si to 1 Si"}, "along_the_path": {"before": {"eV_against_the_top_on_the_structures_mesh": -0.47, "parting_N5–Si10_Å": 1.84, "bonded": "N to 1 Si"}, "top": {"eV_against_the_top_on_the_structures_mesh": 0.0, "parting_N5–Si10_Å": 2.39, "bonded": "N to 1 Si; Si to 2 Si"}, "after": {"eV_against_the_top_on_the_structures_mesh": -0.95, "parting_N5–Si10_Å": 4.38, "bonded": "N to 1 Si; Si to 1 Si"}}, "at_the_top": {"bonds_to_the_slab_Å": {"N5–Si(s)": [1.84], "Si10–Si(s)": [2.46, 2.9]}, "own_bonds_Å": {"C1–N5": 1.48, "N5–C6": 1.47, "Si10–H11": 1.51, "Si10–H12": 1.52, "Si10–H13": 1.52}, "bader_charge_e": -0.52, "bader_charges_e": {"C1": 0.3, "N5": -1.38, "C6": 0.3, "Si10": 2.08}, "work_function_eV": {"clean": 4.58, "with_it": 4.26}, "largest_move_of_a_slab_atom_Å": 0.23, "wavenumbers_cm-1": "202i 88 114 115 190 197 216 228 267 291 335 372 480 510 767 813 836 895 974 1025 1075 1120 1126 1209 1385 1409 1419 1434 1435 1451 1858 1951 2068 2898 2902 2964 2971 3015 3016", "structure_Å": "C1 0.00 0.00 2.64; H2 0.36 0.92 2.15; H3 -0.23 0.22 3.69; H4 0.80 -0.76 2.60; N5 -1.22 -0.47 1.95; C6 -1.80 -1.63 2.65; H7 -1.10 -2.49 2.64; H8 -2.01 -1.36 3.70; H9 -2.73 -1.94 2.16; Si10 -2.81 1.32 2.00; H11 -2.84 1.72 3.45; H12 -1.55 2.00 1.46; H13 -3.69 0.08 1.94; Si(s) -1.06 -0.63 0.13; Si(s) -3.54 0.08 -0.53; Si(s) -4.06 2.44 0.21"}}, "notes": ["SiH3N(CH3)2* is taken as it lands from the gas, with no full bond from its Si to the slab. A form with one may be much lower, and may be the one in which it lands on another face."], "run_times": ["a search for a fragment's poses with the learned potential PET-MAD (97 atoms): 1,043 s on 16 vCPUs (AMD EPYC).", "a search for a step's saddles with the learned potential PET-MAD (97 atoms): 2,340 s on 16 vCPUs (AMD EPYC).", "rev-vdW-DF2 search for a saddle and its ends in our DFT code, with the learned potential PET-MAD choosing the steps (97 atoms): 959 s on 16 vCPUs (AMD EPYC).", "rev-vdW-DF2 relaxation of a slab in our DFT code (84 atoms): 23 s on 16 vCPUs (AMD EPYC).", "rev-vdW-DF2 single point on a slab in our DFT code, with a search for lower electronic states, 3 runs (84 to 97 atoms): 16 to 294 s each on 16 vCPUs (AMD EPYC).", "r²SCAN+rVV10 single point on a slab in our DFT code, with a search for lower electronic states, 2 runs (84 to 97 atoms): 92 to 156 s each on 16 vCPUs (AMD EPYC).", "optB88-vdW single point on a slab in our DFT code, with a search for lower electronic states, 2 runs (84 to 97 atoms): 29 to 55 s each on 16 vCPUs (AMD EPYC).", "RPBE single point on a slab in our DFT code, with a search for lower electronic states, 2 runs (84 to 97 atoms): 41 to 42 s each on 16 vCPUs (AMD EPYC).", "searches for saddles and their ends with a learned potential, and not DFT (97 atoms): 28 s on one shared H100.", "rev-vdW-DF2 force constants of an adsorbate by finite differences in our DFT code, 3 runs (97 atoms): 324 to 589 s each on 16 vCPUs (AMD EPYC)."]}